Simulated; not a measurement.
{"formula": "Cr2SiO4", "space_group": "Fddd", "property": "relaxed structure and ground state", "method": {"name": "r²SCAN", "program": "VASP 6.6.1", "in_general": "The crystal is relaxed with density functional theory in VASP, a plane-wave PAW code, using r²SCAN, a meta-GGA functional, with spin. DFT starts from a learned potential's guess (PET-MAD or PET-OMat) where that lies near the starting structure, and from the starting structure too where the guess goes far. A few collinear magnetic orders are tried wherever a moment survives, and the relaxation keeps the starting symmetry unless such an order lowers it. All this is at 0 K, for perfectly ordered crystals, without zero-point energy, spin–orbit coupling, a Hubbard U or long-range dispersion forces. VASP gives the energies, forces and stresses, and our own optimiser moves the atoms and the cell, with the stress corrected for the finite cutoff."}, "structure": {"origin_choice": 2, "cell": {"a": 5.688, "b": 9.654, "c": 11.117}, "sites": [["Cr", "16f", 0.125, 0.4891, 0.125], ["Si", "8a", 0.125, 0.125, 0.125], ["O", "32h", 0.0443, 0.2702, 0.4509]], "relaxed_in": "r²SCAN", "starting_structure": "a measured one from the Crystallography Open Database", "before_relaxation": {"space_group": "Fddd", "origin_choice": 2, "cell": {"a": 5.701, "b": 9.585, "c": 11.165}, "sites": [["Cr", "16f", 0.125, 0.4815, 0.125], ["Si", "8a", 0.125, 0.125, 0.125], ["O", "32h", 0.0434, 0.2696, 0.4516]]}}, "values": {"volume_Å3_per_atom": 10.9, "density_g_per_cm3": 4.27, "formation_energy_eV_per_atom": -2.35, "cohesive_energy_eV_per_atom": 5.61, "band_gap_eV": 2.42, "least_direct_gap_eV": 2.42, "magnetic_order": "antiferromagnetic", "net_spin_moment_μB_per_formula_unit": 0.0, "largest_atomic_spin_moment_μB": 2.88}, "measured": ["Measured at an unlisted temperature: a = 5.701 Å, b = 9.585 Å and c = 11.165 Å (Miletich et al., Physics and Chemistry of Minerals, 1999; COD 9006641). The relaxed volume is 0.1% larger. In the measured cell, the relaxed fractional coordinates put every atom within 0.08 Å of its measured place."], "notes_on_the_results": {"notes": ["Relaxed Cr₂SiO₄: space group Fddd, 14 atoms in the primitive cell, 10.90 Å³ per atom, 4.27 g/cm³", "Neighbours: Cr has 6 O (2 at 1.99, 2 at 2.08 and 2 at 2.81 Å) and 1 Cr at 2.62 Å [CrO₄ square, angles 80 to 101°; 2 more O at 3.11 Å]. Si has 4 O at 1.63 Å [SiO₄ tetrahedron, angles 103 to 118°]. O has 1 Si at 1.63 Å and 3 Cr (1 at 1.99, 1 at 2.08 and 1 at 2.81 Å). The shortest Cr–Si distance is 3.13 Å and Si–Si 3.95 Å.", "Formation energy: −2.350 eV per atom, from antiferromagnetic bcc Cr (space group Im-3m), Si (space group Fd-3m) and O₂ molecules.", "Magnetism: antiferromagnetic, with no net moment. Spins are opposed in all of the Cr–Cr pairs at 2.62 Å and in all at 3.13 Å. The spins form alternating (011) layers, 1.7 to 2.0 Å apart. The moments within atomic spheres, whose radii are about 0.4 of each atom's shortest bond and so grow with it, are Cr ±2.88 μB.", "This is the lowest state found from 19 collinear starts. On one structure close to the final one, rougher runs with fewer k-points give the states these energies in meV per Cr, by the share of Cr–Cr pairs that are opposed: this order (all at 2.62 Å and all at 3.13 Å), −380; all at 2.62 Å and 3/4 at 3.13 Å, −375; all at 2.62 Å and none at 3.13 Å, −373; all at 2.62 Å and 1/4 at 3.13 Å, −371; parallel, 0. With each relaxed and with the full k-points, this state lies 219 meV per Cr below parallel spins. The list leaves out further states, from −369 up.", "Band gap (r²SCAN): 2.42 eV, direct, at Γ."]}, "run_times": {"this_calculation": ["VASP, r²SCAN single point, 16 runs (spin-polarised, light settings): from 4.4 min (14 atoms, 32 k-points) to 17 min (28 atoms, 16 k-points) on 4 vCPUs, summing to 2.2 h.", "VASP, r²SCAN single point, 8 runs (spin-polarised): from 4.2 min (14 atoms, 160 k-points) to 23 min (28 atoms, 72 k-points) on 16 vCPUs (AMD EPYC), summing to 78 min.", "The learned potential PET-OMat, finite-difference Hessian to precondition DFT's relaxation, 7 runs: from 9 s (14 atoms) to 18 s (28 atoms) on 4 vCPUs, summing to 99 s.", "VASP, r²SCAN relaxation, 7 runs (spin-polarised): from 3.5 min (14 atoms, 32 k-points, 2 steps) to 37 min (28 atoms, 18 k-points, 8 steps) on 16 vCPUs, summing to 2.1 h.", "VASP, r²SCAN single point with band energies (14 atoms, 135 k-points, bands at 75 k-points, spin-polarised): 9.6 min on 16 vCPUs (AMD EPYC).", "Together these used 66 vCPU-hours."]}}